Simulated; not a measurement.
{"case": "Li as an interstitial at the interface of GaAs on Ge(001)", "method": "The results below are calculated by density functional theory, and not measured. Each follows the name of its functional. The learned potential PET-MAD relaxed 104 starting structures. From its lowest, the roomiest holes and displacements of the best, r²SCAN in our DFT code (PAW, 500 eV, Gaussian smearing of 0.1 eV) relaxed 30 to 0.02 eV/Å on a shifted 3×3 k-mesh, and gave the listed sites' values on 7×7. The cell keeps the clean superlattice's size. HSE06, also in our DFT code, ran on the whole cell at r²SCAN's structures. Its value is its difference from r²SCAN on 2×2, added to r²SCAN's. Taking that on 2×2 with another shift instead moves the energies and shifts that are given by up to 0.01 eV. Band edges are the bulk crystal's in the same functional, placed in the cell by the potential at its atoms. For the lower density, only each region's lowest site, and any undistorted rival of a distorted one, were relaxed again by r²SCAN in a wider cell, with spin where they had it and values on 4×4. The meshes leave a change of under about 0.03 eV between the densities unresolved. A site has spin only where a moment is given. Nothing has spin–orbit coupling.", "check_against_measurements": "Eight partition energies, of B, P and As between Si or Ge and SiGe and of Be and Zn at junctions on GaAs and InP, were compared with values worked out from measured concentrations, after scaling to the measured alloy where that differed. r²SCAN had the preferred side right in all eight and missed them by 0.05 eV (root mean square), and HSE06 by 0.07 eV, against 0.12 eV for guessing no preference. Arsenic was tested only against Ge, and the values on Si are means over two ordered alloys, of which that with 25% Ge gave P no preference. No measurement tested the segregation energies to the interface itself, the shifts, the offsets, any interstitial, any other dopant or host, or any other sort of junction.", "numerical_checks": "In 13 cases at such junctions, r²SCAN single points in VASP came within 0.02 eV of our DFT code's for one segregation energy each and any shift, and a finer k-mesh moved those by up to 0.02 eV. A longer search found no lower site for that energy. In eight more, with Li, Na, Cu, Br, Tl, Pb, Sc and Cd, r²SCAN in VASP came within 0.03 eV.", "limits": "This is one ordered interface at 0 K, with one dopant atom in each cell. It has no steps, dislocations, vacancies, clusters or second phases, which can dominate a real sample, and nothing tests whether so much of the dopant would dissolve.", "interface": "Calculated figures here are r²SCAN's, unless another method is named. The cell is a coherent (001) superlattice of 28 Å of Ge and 28 Å of GaAs, in the diamond and zinc-blende structures, at r²SCAN's lattice constant of Ge (a = 5.676 Å). The GaAs is stretched by 0.2% in the plane. Each interface has one plane of Ge and Ga in a chequered pattern, between a plane of Ge and one of As, which keeps it neutral. In r²SCAN the clean cell has a gap of only 0.23 eV on a k-mesh through Γ, so a small shift of the bands can move charge between the layers. The atoms and the period were relaxed in r²SCAN from the ideal lattice's sites. No other arrangement was tried, and there are no dislocations.", "definitions": "The segregation energy is that of the cell with Li on the lowest site found at the interface, less that with it on the lowest found in one side's interior, both as an interstitial. It is negative where the dopant prefers the interface, which reaches from about 3.5 Å under the boundary to 3.6 Å over it. The boundary is the height at which Ge, below, meets GaAs. The energies in sites count from that lowest site at the interface. Every cell is neutral and has one dopant, so in an interior too the dopants form a sheet. Its carriers can pass to the other side, 1 to 2 nm away, so that reference isn't a bulk crystal's at a set Fermi level. The shift is the rise that the dopant gives to the bands of GaAs against those of Ge, from the electrostatic potential at each side's deep atoms, followed along its slope to the boundary. Only one of the cell's two interfaces is doped. An offset is the edge of GaAs less that of Ge. Li was also tried in place of Ge, with DFT only where the potential put that near the lowest. Sites that replace different atoms are compared at the chemical potentials that the crystals Ge and GaAs set. It wasn't tried in place of Ga or As, where it may lie lower.", "dopant_density_in_1e14_per_cm2": 1.55, "segregation_energy_eV": {"from the interior of Ge": {"r2SCAN": -0.11, "HSE06": -0.11}, "from the interior of GaAs": {"r2SCAN": -0.26, "HSE06": -0.27}}, "band_offset_shift_eV": {"r2SCAN": null, "HSE06": null}, "lowest_site_at_the_interface": {"relaxed_in": "r2SCAN", "place": "the interface", "sort": "as an interstitial", "height_over_the_boundary_A": -2.8, "neighbours": "10 Ge at 2.54 to 2.87 Å"}, "partition_energy_eV": {"inside GaAs less inside Ge": {"r2SCAN": 0.15, "HSE06": 0.16}}, "band_offsets_eV": {"r2SCAN": {"clean": {"valence": -0.75, "conduction": -0.16}}, "HSE06": {"clean": {"valence": -0.8, "conduction": -0.23}}}, "at_a_lower_density_in_r2SCAN": {"dopant_density_in_1e14_per_cm2": 0.78, "segregation_energy_eV": {"from the interior of Ge": -0.09, "from the interior of GaAs": -0.25}, "band_offset_shift_eV": null, "neighbours_at_the_interface": "10 Ge at 2.54 to 2.86 Å"}, "sites": [{"relaxed_in": "r2SCAN", "place": "the interior of Ge", "sort": "as an interstitial", "height_over_the_boundary_A": -14.1, "neighbours": "10 Ge at 2.54 to 2.88 Å", "counts_as_the_interface": false, "energy_eV": {"r2SCAN": 0.11, "HSE06": 0.11}}, {"relaxed_in": "r2SCAN", "place": "the interior of Ge", "sort": "as an interstitial", "height_over_the_boundary_A": -12.7, "neighbours": "10 Ge at 2.54 to 2.88 Å", "counts_as_the_interface": false, "energy_eV": {"r2SCAN": 0.12}}, {"relaxed_in": "r2SCAN", "place": "the interface", "sort": "as an interstitial", "height_over_the_boundary_A": -2.8, "neighbours": "9 Ge at 2.53 to 2.87 Å and 1 Ga at 2.85 Å", "counts_as_the_interface": true, "energy_eV": {"r2SCAN": 0.08}, "band_offset_shift_eV": {"r2SCAN": null}}, {"relaxed_in": "r2SCAN", "place": "the interface", "sort": "as an interstitial", "height_over_the_boundary_A": -2.8, "neighbours": "10 Ge at 2.54 to 2.87 Å", "counts_as_the_interface": true, "energy_eV": {"r2SCAN": 0.0, "HSE06": 0.0}, "band_offset_shift_eV": {"r2SCAN": null, "HSE06": null}}, {"relaxed_in": "r2SCAN", "place": "the interface", "sort": "as an interstitial", "height_over_the_boundary_A": -1.4, "neighbours": "1 Ga at 2.53 Å, 8 Ge at 2.54 to 2.89 Å and 1 As at 2.86 Å", "counts_as_the_interface": true, "energy_eV": {"r2SCAN": 0.13}, "band_offset_shift_eV": {"r2SCAN": null}}, {"relaxed_in": "r2SCAN", "place": "the interface", "sort": "as an interstitial", "height_over_the_boundary_A": 0.0, "neighbours": "2 As at 2.52 Å, 5 Ge at 2.53 to 2.88 Å and 3 Ga at 2.87 to 2.93 Å", "counts_as_the_interface": true, "energy_eV": {"r2SCAN": 0.08, "HSE06": 0.09}, "band_offset_shift_eV": {"r2SCAN": null, "HSE06": null}}, {"relaxed_in": "r2SCAN", "place": "the interior of GaAs", "sort": "as an interstitial", "height_over_the_boundary_A": 12.8, "neighbours": "4 Ga at 2.58 to 2.59 Å and 6 As at 2.83 to 2.85 Å", "counts_as_the_interface": false, "energy_eV": {"r2SCAN": 0.39}}, {"relaxed_in": "r2SCAN", "place": "the interior of GaAs", "sort": "as an interstitial", "height_over_the_boundary_A": 14.2, "neighbours": "4 As at 2.50 Å and 6 Ga at 2.88 to 2.90 Å", "counts_as_the_interface": false, "energy_eV": {"r2SCAN": 0.26, "HSE06": 0.27}}], "change_in_an_electrons_potential_energy": {"about": "In r²SCAN, with the dopant on that lowest site: the median over the other atoms in slices of 4 Å, against the deep atoms of Ge.", "height_over_the_boundary_A": [-25, -22, -18, -14, -10, -6, -2, 2, 6, 10, 14, 18, 22, 26, 28], "eV": [0.1, 0.09, 0.06, 0.01, -0.09, -0.23, -0.31, -0.11, -0.01, 0.04, 0.07, 0.09, 0.1, 0.11, 0.11]}, "why_null": ["For r²SCAN's shift, HSE06's shift, the lower density's shift and a shift in sites: the doped cell has a partly filled band or bent bands, so that the shift depends on where it's read."], "structures": {"about": "Cartesian positions in Å, both relaxed in r²SCAN. The doped one has the lowest site at the interface, and began with the dopant in a hole of the clean one. Atoms count from 1.", "cell": [[8.0271, 0.0, 0.0], [0.0, 8.0271, 0.0], [0.0, 0.0, 56.6825]], "boundary_z": 27.61, "clean": ["Ge 1.981 0.001 0.694", "Ge 5.995 4.014 0.694", "Ge 6.045 0.001 0.694", "Ge 2.031 4.014 0.694", "Ge 2.006 2.007 2.114", "Ge 6.020 6.021 2.114", "Ge 2.006 6.021 2.114", "Ge 6.020 2.007 2.114", "Ge 4.013 2.020 3.535", "Ge -0.001 6.034 3.535", "Ge 4.013 6.009 3.535", "Ge -0.001 1.995 3.535", "Ge -0.001 0.001 4.963", "Ge 4.013 4.015 4.963", "Ge 4.013 0.001 4.942", "Ge -0.001 4.015 4.942", "Ge 2.011 0.001 6.373", "Ge 6.024 4.015 6.373", "Ge 6.015 0.001 6.373", "Ge 2.001 4.015 6.373", "Ge 2.006 2.008 7.792", "Ge 6.020 6.022 7.792", "Ge 2.006 6.022 7.792", "Ge 6.020 2.008 7.792", "Ge 4.013 2.010 9.212", "Ge -0.001 6.024 9.212", "Ge 4.013 6.020 9.212", "Ge -0.001 2.007 9.212", "Ge -0.001 0.002 10.633", "Ge 4.013 4.015 10.633", "Ge 4.013 0.002 10.630", "Ge -0.001 4.015 10.630", "Ge 2.006 0.002 12.051", "Ge 6.020 4.015 12.051", "Ge 6.019 0.002 12.051", "Ge 2.005 4.015 12.052", "Ge 2.006 2.009 13.471", "Ge 6.019 6.022 13.471", "Ge 2.006 6.022 13.471", "Ge 6.019 2.009 13.471", "Ge 4.013 2.008 14.891", "Ge -0.001 6.021 14.891", "Ge 4.013 6.023 14.891", "Ge -0.001 2.009 14.891", "Ge -0.001 0.002 16.309", "Ge 4.013 4.015 16.309", "Ge 4.013 0.002 16.312", "Ge -0.001 4.015 16.312", "Ge 2.004 0.002 17.730", "Ge 6.017 4.015 17.730", "Ge 6.021 0.002 17.730", "Ge 2.008 4.015 17.730", "Ge 2.006 2.008 19.150", "Ge 6.019 6.022 19.150", "Ge 2.006 6.022 19.150", "Ge 6.019 2.008 19.150", "Ge 4.013 2.003 20.569", "Ge -0.001 6.017 20.569", "Ge 4.013 6.026 20.569", "Ge -0.001 2.013 20.569", "Ge -0.001 0.001 21.979", "Ge 4.013 4.015 21.979", "Ge 4.012 0.001 22.000", "Ge -0.001 4.015 22.000", "Ge 1.993 0.001 23.407", "Ge 6.007 4.014 23.407", "Ge 6.032 0.001 23.407", "Ge 2.018 4.014 23.407", "Ge 2.006 2.007 24.828", "Ge 6.019 6.021 24.828", "Ge 2.006 6.021 24.828", "Ge 6.019 2.007 24.828", "Ge 4.012 2.032 26.247", "Ge -0.001 6.046 26.247", "Ge 4.012 5.996 26.247", "Ge -0.001 1.982 26.247", "Ga -0.001 0.000 27.627", "Ga 4.013 4.014 27.627", "Ge 4.013 0.000 27.606", "Ge -0.001 4.014 27.606", "As 2.015 0.000 29.082", "As 6.029 4.013 29.082", "As 6.010 0.000 29.082", "As 1.997 4.013 29.082", "Ga 2.006 2.007 30.497", "Ga 6.020 6.020 30.497", "Ga 2.006 6.020 30.497", "Ga 6.019 2.006 30.497", "As 4.013 2.020 31.912", "As -0.001 6.034 31.912", "As 4.013 6.005 31.911", "As -0.001 1.992 31.912", "Ga -0.001 -0.001 33.339", "Ga 4.013 4.013 33.339", "Ga 4.013 -0.001 33.315", "Ga -0.001 4.013 33.315", "As 2.012 -0.001 34.741", "As 6.025 4.013 34.741", "As 6.014 -0.001 34.741", "As 2.001 4.013 34.741", "Ga 2.006 2.006 36.155", "Ga 6.020 6.019 36.155", "Ga 2.006 6.019 36.155", "Ga 6.020 2.006 36.155", "As 4.013 2.007 37.570", "As -0.001 6.021 37.570", "As 4.013 6.017 37.570", "As -0.001 2.004 37.570", "Ga 0.000 -0.001 38.985", "Ga 4.013 4.012 38.985", "Ga 4.013 -0.001 38.982", "Ga 0.000 4.012 38.982", "As 2.007 -0.001 40.398", "As 6.020 4.012 40.398", "As 6.019 -0.001 40.398", "As 2.006 4.012 40.398", "Ga 2.007 2.005 41.812", "Ga 6.020 6.019 41.812", "Ga 2.007 6.019 41.812", "Ga 6.020 2.005 41.812", "As 4.013 2.005 43.226", "As 0.000 6.018 43.226", "As 4.013 6.019 43.226", "As 0.000 2.006 43.226", "Ga 0.000 -0.001 44.639", "Ga 4.013 4.012 44.639", "Ga 4.013 -0.002 44.641", "Ga 0.000 4.012 44.641", "As 2.005 -0.001 46.054", "As 6.019 4.012 46.054", "As 6.022 -0.001 46.054", "As 2.008 4.012 46.054", "Ga 2.007 2.005 47.468", "Ga 6.020 6.019 47.468", "Ga 2.007 6.019 47.468", "Ga 6.020 2.005 47.468", "As 4.013 2.000 48.882", "As 0.000 6.014 48.882", "As 4.013 6.025 48.882", "As 0.000 2.011 48.882", "Ga 0.000 -0.001 50.284", "Ga 4.013 4.013 50.284", "Ga 4.013 -0.001 50.309", "Ga 0.000 4.013 50.309", "As 1.992 -0.001 51.712", "As 6.006 4.013 51.712", "As 6.034 -0.001 51.712", "As 2.021 4.013 51.712", "Ga 2.006 2.006 53.127", "Ga 6.020 6.020 53.127", "Ga 2.006 6.020 53.127", "Ga 6.020 2.006 53.127", "As 4.013 1.998 54.542", "As 0.000 6.011 54.542", "As 4.013 6.029 54.542", "As 0.000 2.016 54.542", "Ga 0.000 0.000 55.997", "Ga 4.013 4.014 55.997", "Ge 4.013 0.000 56.018", "Ge 0.000 4.014 56.018"], "doped": ["Ge 1.981 0.000 0.682", "Ge 5.994 4.014 0.682", "Ge 6.045 0.000 0.682", "Ge 2.031 4.014 0.682", "Ge 2.006 2.007 2.098", "Ge 6.020 6.021 2.098", "Ge 2.006 6.021 2.098", "Ge 6.020 2.007 2.098", "Ge 4.013 2.020 3.515", "Ge -0.001 6.033 3.515", "Ge 4.013 6.009 3.515", "Ge -0.001 1.995 3.515", "Ge -0.001 0.001 4.941", "Ge 4.013 4.015 4.941", "Ge 4.013 0.001 4.920", "Ge -0.001 4.014 4.920", "Ge 2.011 0.001 6.347", "Ge 6.024 4.015 6.347", "Ge 6.015 0.001 6.347", "Ge 2.002 4.015 6.347", "Ge 2.006 2.008 7.763", "Ge 6.019 6.022 7.763", "Ge 2.006 6.022 7.763", "Ge 6.019 2.008 7.763", "Ge 4.013 2.011 9.180", "Ge -0.001 6.024 9.180", "Ge 4.013 6.020 9.180", "Ge -0.001 2.007 9.180", "Ge -0.001 0.002 10.598", "Ge 4.013 4.016 10.599", "Ge 4.012 0.002 10.595", "Ge -0.001 4.016 10.595", "Ge 2.006 0.002 12.013", "Ge 6.020 4.016 12.014", "Ge 6.019 0.003 12.012", "Ge 2.005 4.016 12.014", "Ge 2.005 2.009 13.430", "Ge 6.019 6.024 13.430", "Ge 2.005 6.023 13.430", "Ge 6.020 2.009 13.430", "Ge 4.012 2.009 14.846", "Ge -0.002 6.024 14.849", "Ge 4.012 6.024 14.846", "Ge -0.001 2.009 14.849", "Ge -0.001 0.003 16.267", "Ge 4.012 4.017 16.260", "Ge 4.012 0.003 16.265", "Ge -0.002 4.017 16.265", "Ge 2.005 0.004 17.684", "Ge 6.015 4.017 17.679", "Ge 6.018 0.004 17.683", "Ge 2.009 4.017 17.678", "Ge 2.011 2.013 19.100", "Ge 6.013 6.022 19.100", "Ge 2.012 6.022 19.100", "Ge 6.013 2.012 19.100", "Ge 4.012 2.018 20.528", "Ge -0.002 5.995 20.508", "Ge 4.012 6.017 20.528", "Ge -0.002 2.042 20.508", "Ge -0.002 0.004 21.873", "Ge 4.012 4.017 21.953", "Ge 4.012 0.004 21.941", "Ge -0.002 4.018 21.970", "Ge 1.937 0.003 23.350", "Ge 6.005 4.017 23.380", "Ge 6.086 0.003 23.350", "Ge 2.018 4.017 23.379", "Ge 1.985 2.028 24.828", "Ge 6.039 6.005 24.830", "Ge 1.985 6.005 24.829", "Ge 6.040 2.028 24.829", "Ge 4.013 2.078 26.292", "Ge -0.001 6.056 26.274", "Ge 4.012 5.954 26.294", "Ge -0.001 1.977 26.274", "Ga -0.001 0.003 27.667", "Ga 4.012 4.015 27.730", "Ge 4.012 0.003 27.677", "Ge -0.001 4.016 27.629", "As 1.989 0.001 29.133", "As 6.037 4.015 29.133", "As 6.036 0.001 29.131", "As 1.988 4.014 29.134", "Ga 2.002 2.004 30.552", "Ga 6.024 6.024 30.551", "Ga 2.002 6.024 30.551", "Ga 6.024 2.004 30.550", "As 4.013 2.017 31.952", "As -0.001 6.029 31.962", "As 4.013 6.010 31.952", "As -0.001 1.999 31.962", "Ga 0.000 0.000 33.383", "Ga 4.014 4.014 33.378", "Ga 4.014 0.000 33.364", "Ga 0.000 4.013 33.373", "As 2.010 -0.001 34.783", "As 6.020 4.013 34.785", "As 6.017 -0.001 34.784", "As 2.007 4.013 34.785", "Ga 2.009 2.006 36.197", "Ga 6.019 6.020 36.197", "Ga 2.008 6.020 36.197", "Ga 6.019 2.006 36.197", "As 4.014 2.005 37.608", "As 0.000 6.020 37.605", "As 4.014 6.019 37.608", "As 0.000 2.005 37.605", "Ga 0.000 -0.001 39.017", "Ga 4.013 4.012 39.019", "Ga 4.013 -0.001 39.020", "Ga 0.000 4.012 39.017", "As 2.005 -0.001 40.429", "As 6.020 4.013 40.428", "As 6.021 -0.001 40.428", "As 2.006 4.012 40.428", "Ga 2.006 2.006 41.839", "Ga 6.020 6.019 41.839", "Ga 2.006 6.019 41.839", "Ga 6.020 2.006 41.839", "As 4.013 2.005 43.249", "As -0.001 6.019 43.250", "As 4.013 6.020 43.249", "As -0.001 2.007 43.250", "Ga -0.001 -0.001 44.659", "Ga 4.013 4.013 44.658", "Ga 4.013 -0.001 44.661", "Ga -0.001 4.013 44.662", "As 2.004 0.000 46.071", "As 6.017 4.013 46.071", "As 6.021 0.000 46.071", "As 2.008 4.013 46.071", "Ga 2.006 2.006 47.481", "Ga 6.019 6.020 47.481", "Ga 2.006 6.020 47.481", "Ga 6.019 2.006 47.481", "As 4.013 2.001 48.892", "As -0.001 6.015 48.892", "As 4.013 6.026 48.892", "As -0.001 2.012 48.892", "Ga -0.001 0.000 50.290", "Ga 4.013 4.014 50.290", "Ga 4.013 0.000 50.315", "Ga -0.001 4.014 50.315", "As 1.992 0.000 51.714", "As 6.005 4.014 51.714", "As 6.034 0.000 51.714", "As 2.020 4.014 51.714", "Ga 2.006 2.007 53.125", "Ga 6.020 6.020 53.125", "Ga 2.006 6.020 53.125", "Ga 6.020 2.007 53.125", "As 4.013 1.998 54.536", "As -0.001 6.011 54.536", "As 4.013 6.030 54.536", "As -0.001 2.016 54.536", "Ga -0.001 0.000 55.987", "Ga 4.013 4.014 55.987", "Ge 4.013 0.000 56.009", "Ge -0.001 4.014 56.009", "Li 4.012 0.002 24.815"]}, "run_times": ["r²SCAN relaxation in our DFT code, 25 runs (160 to 161 atoms): 316 to 1,670 s each on 16 vCPUs (AMD EPYC, Intel Xeon).", "search of the dopant's sites with the learned potential PET-MAD (160 atoms): 303 s on 16 vCPUs (AMD EPYC).", "r²SCAN single point in our DFT code, 11 runs (2 to 161 atoms): 6 to 191 s each on 16 vCPUs (AMD EPYC).", "r²SCAN relaxation in our DFT code, 9 runs (161 to 321 atoms): 407 to 750 s each on 32 vCPUs (AMD EPYC).", "run in our DFT code that needed a larger machine (161 atoms): 553 s on 32 vCPUs (Intel Xeon).", "r²SCAN relaxation in our DFT code (161 atoms): 239 s on 60 vCPUs (Intel Xeon).", "r²SCAN single point in our DFT code, 14 runs (160 to 161 atoms): 282 to 807 s each on 32 vCPUs (AMD EPYC).", "HSE06 single point in our DFT code, 10 runs (160 to 161 atoms): 139 to 228 s each on 32 vCPUs (AMD EPYC).", "r²SCAN single point in our DFT code, 4 runs (320 to 321 atoms): 806 to 1,441 s each on 60 vCPUs (Intel Xeon).", "r²SCAN band edges of a bulk crystal in our DFT code, 4 runs (2 atoms): 4 to 8 s each on 16 vCPUs (AMD EPYC).", "HSE06 band edges of a bulk crystal in our DFT code, 2 runs (2 atoms): 6 to 7 s each on 16 vCPUs (AMD EPYC)."]}